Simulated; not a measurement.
{"formula": "SnS2", "space_group": "P6_3/mmc", "property": "lattice thermal conductivity", "of": {"temperature_K": 300}, "method": {"name": "harmonic phonons by finite displacements in r²SCAN+rVV10", "program": "Our DFT code for the forces and phonopy 4.13 for the interpolation, with our own scripts for the force constants and sums", "known_error": "In our tests of r²SCAN, 11 of 136 crystals with a measured structure had an imaginary mode, and in 7 crystals whose lowest mode was at 20i to 73i cm⁻¹, VASP's lay within 9 cm⁻¹ of it."}, "notes": ["The values leave out spin–orbit coupling.", "The remaining notes are on the crystal's structure and ground state.", "The gap in r²SCAN+rVV10 is typically 20 to 30% too narrow, by our tests."], "caution": "Some of these results are doubtful; see the notes after them.", "values": {"conductivity_W_per_m_K": null}, "structure": {"cell": {"a": 3.652, "c": 13.408}, "sites": [["Sn", "2a", 0, 0, 0], ["S", "4f", "1/3", "2/3", 0.1095]], "relaxed_in": "r²SCAN+rVV10", "starting_structure": "a calculated one from the Open Quantum Materials Database"}, "ground_state": {"method": "r²SCAN+rVV10", "program": "our DFT code", "energy_above_hull_meV_per_atom": 26, "magnetic_order": "none"}, "notes_on_the_results": {"notes": ["No conductivity was calculated, since the Boltzmann equation needs every phonon to be real.", "There are imaginary modes at 2 of the 8 wavevectors that were calculated. The lowest calculated mode is 16i cm⁻¹ at Γ. It has 64% of its kinetic energy on Sn and 36% on S, and moves the atoms mostly perpendicular to c. So the crystal would probably distort at 0 K, unless zero-point motion prevents it. Heat can make such a structure stable, which harmonic phonons can't show.", "The remaining notes are on the crystal's structure and ground state.", "The crystal's relaxation moved far from the starting structure.", "The crystal lies 26 meV per atom above another structure of this formula, a measured one (COD 7038079) in space group P-3m1."]}, "run_times": {"this_property": ["Our DFT code, r²SCAN+rVV10 single point (6 atoms, 576 k-points): 15 s on 4 vCPUs (Intel Xeon).", "Our DFT code, r²SCAN+rVV10 single point, 25 runs: from 7 s (6 atoms, 576 k-points) to 80 s (24 atoms, 144 k-points) on 16 vCPUs, summing to 18 min.", "Our DFT code, r²SCAN DFPT permittivity and Born charges with their ground state (6 atoms, 128 k-points, further k-points of its own for the field's response): 31 s on 4 vCPUs (Intel Xeon).", "phonopy, phonon spectrum and thermal properties from given force constants (6 atoms): 2 s on 4 vCPUs (AMD EPYC).", "phonopy, phonon density of states from given force constants (6 atoms): 2 s on 4 vCPUs (AMD EPYC).", "Together these used 4.9 vCPU-hours."]}}